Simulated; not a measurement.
{"formula": "Ni4B3", "space_group": "Pnma", "property": "relaxed structure and ground state", "method": {"name": "vdW-DF-cx", "program": "VASP 6.6.1", "in_general": "The crystal is relaxed with density functional theory in VASP, a plane-wave PAW code, using vdW-DF-cx, a nonlocal van der Waals functional, with spin. DFT starts from a learned potential's guess (PET-MAD or PET-OMat) where that lies near the starting structure, and from the starting structure too where the guess goes far. A few collinear magnetic orders are tried wherever a moment survives, and the relaxation keeps the starting symmetry unless such an order lowers it. All this is at 0 K, for perfectly ordered crystals, without zero-point energy, spin–orbit coupling or a Hubbard U. VASP gives the energies, forces and stresses, and our own optimiser moves the atoms and the cell, with the stress corrected for the finite cutoff."}, "values": {"volume_Å3_per_atom": 8.27, "density_g_per_cm3": 7.67, "formation_energy_eV_per_atom": -0.316, "band_gap_eV": 0.0, "magnetic_order": "none"}, "structure": {"cell": {"a": 11.866, "b": 2.989, "c": 6.525}, "sites": [["Ni", "4c", 0.0508, 0.25, 0.2509], ["Ni", "4c", 0.1233, 0.25, 0.6701], ["Ni", "4c", 0.2994, 0.25, 0.8823], ["Ni", "4c", 0.3512, 0.25, 0.4928], ["B", "4c", 0.0255, 0.25, 0.9366], ["B", "4c", 0.2427, 0.25, 0.1849], ["B", "4c", 0.4603, 0.25, 0.9783]], "relaxed_in": "vdW-DF-cx", "starting_structure": "a measured one from the Crystallography Open Database", "before_relaxation": {"space_group": "Pnma", "cell": {"a": 11.954, "b": 2.982, "c": 6.568}, "sites": [["Ni", "4c", 0.0503, 0.25, 0.249], ["Ni", "4c", 0.1244, 0.25, 0.6675], ["Ni", "4c", 0.2998, 0.25, 0.8788], ["Ni", "4c", 0.3516, 0.25, 0.4912], ["B", "4c", 0.0315, 0.25, 0.9328], ["B", "4c", 0.2435, 0.25, 0.1792], ["B", "4c", 0.4644, 0.25, 0.9815]]}}, "measured": ["Measured at an unlisted temperature: a = 11.954 Å, b = 2.982 Å and c = 6.568 Å (Acta Chemica Scandinavica, 1967; COD 1510943). The relaxed volume is 1.1% smaller. In the measured cell, the relaxed fractional coordinates put every atom within 0.08 Å of its measured place. One B atom's 2 nearest B in the measured crystal lie at a mean of 1.89 Å, and in the relaxed one the same atoms lie at a mean of 1.81 Å. Either the calculation or the measurement may be at fault, since published coordinates are often much less sure than the cell."], "notes_on_the_results": {"notes": ["Relaxed Ni₄B₃: space group Pnma, 28 atoms in the primitive cell, 8.27 Å³ per atom, 7.67 g/cm³", "Neighbours: Ni1 has 7 B at 2.07 to 2.32 Å and 6 Ni (2 at 2.48, 2 at 2.53 and 2 at 2.60 Å). Ni2 has 6 B at 2.09 to 2.19 Å and 7 Ni (1 at 2.51, 2 at 2.57 and 4 at 2.60 Å). Ni3 has 4 B (1 at 2.01, 2 at 2.04 and 1 at 2.09 Å) and 8 Ni at 2.44 to 2.61 Å. Ni4 has 6 B (3 at 2.12, 2 at 2.25 and 1 at 2.39 Å) and 7 Ni at 2.44 to 2.61 Å. B1 and B3 have 2 B at 1.79 to 1.81 Å (111 to 113° apart) and 7 Ni at 2.01 to 2.19 Å. B2 has 9 Ni at 2.04 to 2.39 Å.", "Formation energy: −0.316 eV per atom, from ferromagnetic fcc Ni (space group Fm-3m) and α-rhombohedral B (space group R-3m).", "Magnetism: no moments. No lower state came from starting with parallel or opposed spins.", "Band gap (vdW-DF-cx): none, so it is a metal. The density of states at the Fermi level, averaged over about 0.1 eV, is 0.41 per eV per atom."]}, "run_times": {"this_calculation": ["The learned potential PET-OMat, first guess at the structure, which DFT may not use (28 atoms): 8 s on 4 vCPUs (Intel Xeon).", "VASP, vdW-DF-cx single point, 12 runs: from 2.5 min (28 atoms, 20 k-points, spin-polarised, light settings) to 33 min (56 atoms, 72 k-points, spin-polarised, light settings) on 32 vCPUs, summing to 90 min.", "The learned potential PET-OMat, finite-difference Hessian to precondition DFT's relaxation (28 atoms): 9 s on 4 vCPUs (Intel Xeon).", "VASP, vdW-DF-cx relaxation (28 atoms, 96 k-points, 9 steps): 25 min on 32 vCPUs (AMD EPYC).", "VASP, vdW-DF-cx single point with band energies (28 atoms, 198 k-points, bands at 128 k-points): 12 min on 32 vCPUs (AMD EPYC).", "Together these used 68 vCPU-hours."]}}